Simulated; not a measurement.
{"formula": "SrV2F6", "space_group": "P-31m", "property": "refractive index and optical absorption", "method": {"name": "r²SCAN+U by independent particles, moved to HSE06's gap, without excitons, local fields, phonons or spin–orbit coupling", "program": "dft", "known_error": "We have no test on magnets, and in our tests on 54 other crystals with direct gaps over 1.2 eV, it missed the refractive index measured below the gap by 3% on average."}, "notes": ["In a magnet one shift for all transitions is crude, and those within an ion's own shell, which colour many such crystals, are missing.", "The onsets share the error of HSE06's gap. In our tests on 44 magnetic insulators of 3d metals, HSE06 missed the measured gap, mostly an edge of absorption, by 0.7 eV on average, and was usually too wide.", "The remaining notes are on the crystal's structure and ground state.", "In our tests on five chlorides and bromides, the gap in r²SCAN with a U was up to 1.5 eV too narrow. We have tested no fluoride, whose gap may be several eV too narrow.", "r²SCAN+U can choose the wrong magnetic order, or give one to a crystal that really has none."], "values": {"refractive_index_at_long_wavelengths": 1.49, "electronic_permittivity": 2.22, "refractive_index_at_589_nm": 1.5, "refractive_index_at_589_nm_by_polarisation": {"across c": 1.51, "along c": 1.49}, "birefringence_at_long_wavelengths": 0.017, "birefringence_at_589_nm": 0.018, "abbe_number": 68, "onset_of_direct_absorption_at_1_per_μm_eV": 5.15, "onset_above_band_gap_eV": 1.53, "onset_of_direct_absorption_at_10_per_μm_eV": 5.88, "direct_absorption_at_589_nm_per_μm": 0, "efficiency_of_an_ideal_solar_cell_0.5_μm_thick_by_direct_absorption_percent": 0.0}, "structure": {"cell": {"a": 5.397, "c": 5.287}, "sites": [["Sr", "1a", 0, 0, 0], ["V", "2d", "1/3", "2/3", 0.5], ["F", "6k", 0.3543, 0, 0.2833]], "relaxed_in": "r²SCAN+U (U = 1 eV on V)", "starting_structure": "a calculated one from the Alexandria database"}, "ground_state": {"method": "r²SCAN+U", "program": "dft", "energy_above_hull_meV_per_atom": 28, "magnetic_order": "antiferromagnetic"}, "notes_on_the_results": {"notes": ["Every transition is moved up by 0.98 eV, which makes the least direct gap 3.65 eV, as in HSE06. The band gap in HSE06 is 3.62 eV, and without phonons nothing is absorbed between the two.", "The transition across r²SCAN+U's least direct gap, at Γ, is forbidden or nearly so: its Kane energy 2|p|²/m is under 0.01 eV. No transition at that point up to 3.0 eV higher has a mean Kane energy of 1 eV.", "Direct absorption that is under 1 per μm, but can still matter in a thick piece, begins at the least direct gap of 3.65 eV.", "The polarisations' onsets lie close together: their spread, from where one reaches 1 per μm to where all do, is 0.04 eV.", "Up to 11 eV, the mean ε₂, smoothed, has a peak of 0.97 at 6.0 eV."]}, "run_times": {"this_property": ["HSE06 single point (9 atoms, 4×4×4 k-mesh, spin-polarised): 15 s on 16 vCPUs (AMD EPYC).", "r²SCAN+U single point with independent-particle optics, 2 runs (9 atoms, 7×7×7 k-mesh, spin-polarised): 59 s (1 k-point for the optics, 31 empty bands) and 8.1 min (44 empty bands) on 4 vCPUs (AMD EPYC).", "Together these used 40 vCPU-minutes."]}}